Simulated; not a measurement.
{"series": "Capture at the (0/-1) level of Y_Hf in Hf₀.₅Zr₀.₅O₂ in hafnia's polar orthorhombic form, with Hf and Zr in alternate (001) planes, alone and with a neighbouring defect", "what_changes": "the neighbour", "about": "These values are gathered from the members' own records, and the series may have further members that aren't given here. A pair of members is compared in the methods that have both. The methods disagree on it if two put it in opposite orders, each by more than any stated margin, and it's otherwise too close to tell if one is within that margin. Signs are counted likewise. A percentage is null where the mean size is within the margin. Agreement between methods doesn't show that they're right.", "quantities": [{"quantity": "the level above the valence band, in eV", "methods_and_checks": ["DFT, in supercells of 120 to 224 sites, with the screened hybrid HSE06, r²SCAN with 1/ε∞ of exact exchange (DD-r²SCAN), the middle-range hybrid HISS and plain r²SCAN. Each has its own band edges and its own curves, along the line between the two charges' minima. A small v is a vacancy. HSE06's levels passed their lab check, missing 55 measured ones, mostly in Si, Ge and GaN, by 0.13 eV on average (10% of the gap), while HISS's and r²SCAN's failed it. HSE06's differences within a host missed by 0.14 eV, nearly their own mean size, its only three in oxides were about 0.4 eV too shallow, and no gate oxide or silicon nitride was checked."], "members": [{"member": "Y_Hf", "note": "Its own record has further notes. The search for starts, in HSE06 or r²SCAN, met a state well under its own lowest Y_Hf(0), at this charge or another, in which the host had rearranged further or another defect had formed. That state wasn't taken as a start.", "HSE06": 0.62, "DD-r²SCAN": 0.99, "HISS": 1.07, "r²SCAN": 0.04}, {"member": "Y_Hf–H_i", "note": "-1 is never the stable charge. Its own record has further notes. It's outside the gap in r²SCAN.", "HSE06": 5.39, "DD-r²SCAN": 5.77, "HISS": 6.13, "r²SCAN": 4.51}, {"member": "N_O–Y_Hf", "note": "Its own record has further notes.", "DD-r²SCAN": 2.43, "HISS": 2.76, "r²SCAN": 1.31}, {"member": "Mg_Hf–Y_Hf", "note": "Its own record has further notes. The search for starts, in HSE06 or r²SCAN, met a state well under its own lowest Mg_Hf–Y_Hf(0), at this charge or another, in which the host had rearranged further or another defect had formed. That state wasn't taken as a start.", "HSE06": 0.92, "DD-r²SCAN": 1.28, "HISS": 1.37, "r²SCAN": 0.25}, {"member": "Al_Hf–Y_Hf", "note": "-1 is never the stable charge. Its own record has further notes.", "HSE06": 1.72, "DD-r²SCAN": 1.84, "HISS": 2.24, "r²SCAN": 0.64}, {"member": "Al_Zr–Y_Hf", "note": "-1 is never the stable charge. Its own record has further notes.", "HSE06": 1.69, "DD-r²SCAN": 1.79, "HISS": 2.21, "r²SCAN": 0.6}, {"member": "Sc_Hf–Y_Hf", "note": "-1 is never the stable charge. Its own record has further notes. Its 0 is a form that was reached from a neighbouring charge, 0.48 eV (9% of the gap) under the search's, and other members may have such a form uncounted.", "HSE06": 1.56, "DD-r²SCAN": 1.65, "HISS": 2.01}, {"member": "Ti_Hf–Y_Hf", "note": "Its own record has further notes. The search for starts, in HSE06 or r²SCAN, met a state well under its own lowest Ti_Hf–Y_Hf(0), at this charge or another, in which the host had rearranged further or another defect had formed. That state wasn't taken as a start.", "HSE06": 0.74, "DD-r²SCAN": 1.12, "HISS": 1.19}, {"member": "Ga_Hf–Y_Hf", "note": "-1 is never the stable charge. Its own record has further notes. Its 0 is a form that was reached from a neighbouring charge, 0.64 eV (11% of the gap) under the search's, and other members may have such a form uncounted. The search for starts, in HSE06 or r²SCAN, met a state well under its own lowest Ga_Hf–Y_Hf(0), at this charge or another, in which the host had rearranged further or another defect had formed. That state wasn't taken as a start.", "HSE06": 1.68, "DD-r²SCAN": 1.79, "HISS": 2.21, "r²SCAN": 0.58}, {"member": "Sr_Hf–Y_Hf", "note": "Its own record has further notes. The search for starts, in HSE06 or r²SCAN, met a state well under its own lowest Sr_Hf–Y_Hf(0), at this charge or another, in which the host had rearranged further or another defect had formed. That state wasn't taken as a start.", "DD-r²SCAN": 1.26, "r²SCAN": 0.22}, {"member": "Y_Hf–Y_Hf", "note": "-1 is never the stable charge. Its own record has further notes.", "HSE06": 1.32, "DD-r²SCAN": 1.41, "HISS": 1.79}, {"member": "Y_Hf–Y_Zr", "note": "-1 is never the stable charge. Its own record has further notes. Its 0 is a form that was reached from a neighbouring charge, 0.24 eV (4% of the gap) under the search's, and other members may have such a form uncounted.", "DD-r²SCAN": 1.52, "r²SCAN": 0.27}, {"member": "La_Hf–Y_Hf", "note": "-1 is never the stable charge. Its own record has further notes.", "HSE06": 1.41, "DD-r²SCAN": 1.61, "HISS": 2.0}, {"member": "La_Zr–Y_Hf", "note": "-1 is never the stable charge. Its own record has further notes.", "DD-r²SCAN": 1.53, "HISS": 1.91}, {"member": "Ta_Hf–Y_Hf", "note": "Its own record has further notes.", "HSE06": 4.79, "DD-r²SCAN": 5.12, "HISS": 5.31, "r²SCAN": 4.06}]}, {"quantity": "the mean of the two charges' relaxation energies, in eV", "methods_and_checks": ["DFT, in supercells of 120 to 224 sites, with the screened hybrid HSE06, r²SCAN with 1/ε∞ of exact exchange (DD-r²SCAN), the middle-range hybrid HISS and plain r²SCAN. Each has its own band edges and its own curves, along the line between the two charges' minima. A small v is a vacancy. These missed their lab check: 20 in HSE06, mostly in GaN, were too large by 0.17 eV on average (53% of their mean), as an offset and not a factor, though changes within a host were good to 28%."], "members": [{"member": "Y_Hf", "note": "Its own record has further notes. HSE06's, DD-r²SCAN's, HISS's and r²SCAN's rest on an extended curve.", "HSE06": 1.24, "DD-r²SCAN": 1.23, "HISS": 1.37}, {"member": "Y_Hf–H_i", "note": "-1 is never the stable charge. Its own record has further notes. HSE06's, DD-r²SCAN's, HISS's and r²SCAN's rest on an extended curve.", "HSE06": 1.07, "DD-r²SCAN": 1.18, "HISS": 1.16}, {"member": "N_O–Y_Hf", "note": "Its own record has further notes. r²SCAN's rests on an extended curve.", "HSE06": 2.98, "DD-r²SCAN": 3.11, "HISS": 3.31, "r²SCAN": 2.76}, {"member": "Mg_Hf–Y_Hf", "note": "Its own record has further notes. HSE06's and r²SCAN's rest on an extended curve.", "HSE06": 1.55, "DD-r²SCAN": 1.56, "HISS": 1.68}, {"member": "Al_Hf–Y_Hf", "note": "-1 is never the stable charge. Its own record has further notes. HSE06's and HISS's rest on an extended curve. In r²SCAN the relaxation energy of Al_Hf–Y_Hf(0) is from a calculated point that the curves leave out, where the carrier has partly spread.", "HSE06": 3.43, "DD-r²SCAN": 3.53, "HISS": 4.22}, {"member": "Al_Zr–Y_Hf", "note": "-1 is never the stable charge. Its own record has further notes. HSE06's, DD-r²SCAN's and HISS's rest on an extended curve. In r²SCAN the relaxation energy of Al_Zr–Y_Hf(0) is from a calculated point that the curves leave out, where the carrier has partly spread.", "HSE06": 3.55, "DD-r²SCAN": 3.59, "HISS": 4.26}, {"member": "Sc_Hf–Y_Hf", "note": "-1 is never the stable charge. Its own record has further notes. Its 0 is a form that was reached from a neighbouring charge, 0.48 eV (9% of the gap) under the search's, and other members may have such a form uncounted. HSE06's, DD-r²SCAN's and r²SCAN's rest on an extended curve.", "HSE06": 3.38, "DD-r²SCAN": 3.54, "HISS": 4.06}, {"member": "Ti_Hf–Y_Hf", "note": "Its own record has further notes. HSE06's, DD-r²SCAN's and r²SCAN's rest on an extended curve.", "DD-r²SCAN": 1.35, "HISS": 1.45}, {"member": "Ga_Hf–Y_Hf", "note": "-1 is never the stable charge. Its own record has further notes. Its 0 is a form that was reached from a neighbouring charge, 0.64 eV (11% of the gap) under the search's, and other members may have such a form uncounted. HSE06's and DD-r²SCAN's rest on an extended curve. In r²SCAN the relaxation energy of Ga_Hf–Y_Hf(0) is from a calculated point that the curves leave out, where the carrier has partly spread.", "HSE06": 3.38, "DD-r²SCAN": 3.59, "HISS": 4.09}, {"member": "Sr_Hf–Y_Hf", "note": "Its own record has further notes. HSE06's, DD-r²SCAN's and r²SCAN's rest on an extended curve.", "HSE06": 1.32, "HISS": 1.48, "r²SCAN": 1.05}, {"member": "Y_Hf–Y_Hf", "note": "-1 is never the stable charge. Its own record has further notes. HSE06's, DD-r²SCAN's, HISS's and r²SCAN's rest on an extended curve.", "HSE06": 3.45, "DD-r²SCAN": 3.63, "HISS": 4.09}, {"member": "Y_Hf–Y_Zr", "note": "-1 is never the stable charge. Its own record has further notes. Its 0 is a form that was reached from a neighbouring charge, 0.24 eV (4% of the gap) under the search's, and other members may have such a form uncounted. HSE06's, DD-r²SCAN's, HISS's and r²SCAN's rest on an extended curve.", "HSE06": 3.39, "DD-r²SCAN": 3.5, "HISS": 4.06}, {"member": "La_Hf–Y_Hf", "note": "-1 is never the stable charge. Its own record has further notes. In r²SCAN the relaxation energy of La_Hf–Y_Hf(0) is from a calculated point that the curves leave out, where the carrier has partly spread.", "HSE06": 3.14, "DD-r²SCAN": 3.23, "HISS": 3.7}, {"member": "La_Zr–Y_Hf", "note": "-1 is never the stable charge. Its own record has further notes. HSE06's, DD-r²SCAN's, HISS's and r²SCAN's rest on an extended curve. In HSE06 and r²SCAN the relaxation energy of La_Zr–Y_Hf(0) is from a calculated point that the curves leave out, where the carrier has partly spread.", "HSE06": 3.15, "DD-r²SCAN": 3.19, "HISS": 3.71}, {"member": "Ta_Hf–Y_Hf", "note": "Its own record has further notes. r²SCAN's rests on an extended curve.", "HSE06": 0.85, "DD-r²SCAN": 0.9, "HISS": 0.97}]}, {"quantity": "the classical barrier to capturing an electron, in eV, where the level is in the gap and the curves give one under 2.5", "methods_and_checks": ["DFT, in supercells of 120 to 224 sites, with the screened hybrid HSE06, r²SCAN with 1/ε∞ of exact exchange (DD-r²SCAN), the middle-range hybrid HISS and plain r²SCAN. Each has its own band edges and its own curves, along the line between the two charges' minima. A small v is a vacancy. These missed their lab check: half of 16 in HSE06 were 0.12 to 2.3 eV where the measured activation energy is under 0.09, so a high one doesn't show that the real capture is slow."], "members": [{"member": "Y_Hf", "note": "Its own record has further notes. r²SCAN's rests on an extended curve."}, {"member": "Y_Hf–H_i", "note": "-1 is never the stable charge. Its own record has further notes. HSE06's, DD-r²SCAN's and HISS's rest on an extended curve.", "DD-r²SCAN": 0.07}, {"member": "N_O–Y_Hf", "note": "Its own record has further notes. HSE06's, DD-r²SCAN's, HISS's and r²SCAN's rest on an extended curve.", "HSE06": 0.05, "DD-r²SCAN": 0.01, "HISS": 0.06, "r²SCAN": 0.04}, {"member": "Mg_Hf–Y_Hf", "note": "Its own record has further notes."}, {"member": "Al_Hf–Y_Hf", "note": "-1 is never the stable charge. Its own record has further notes. HSE06's, DD-r²SCAN's, HISS's and r²SCAN's rest on an extended curve.", "HSE06": 0.01, "DD-r²SCAN": 0.0, "HISS": 0.02, "r²SCAN": 0.0}, {"member": "Al_Zr–Y_Hf", "note": "-1 is never the stable charge. Its own record has further notes. HSE06's, DD-r²SCAN's, HISS's and r²SCAN's rest on an extended curve.", "HSE06": 0.01, "DD-r²SCAN": 0.0, "HISS": 0.03, "r²SCAN": 0.0}, {"member": "Sc_Hf–Y_Hf", "note": "-1 is never the stable charge. Its own record has further notes. Its 0 is a form that was reached from a neighbouring charge, 0.48 eV (9% of the gap) under the search's, and other members may have such a form uncounted. HSE06's and HISS's rest on an extended curve.", "HSE06": 0.0, "HISS": 0.01, "r²SCAN": 0.0}, {"member": "Ti_Hf–Y_Hf", "note": "Its own record has further notes."}, {"member": "Ga_Hf–Y_Hf", "note": "-1 is never the stable charge. Its own record has further notes. Its 0 is a form that was reached from a neighbouring charge, 0.64 eV (11% of the gap) under the search's, and other members may have such a form uncounted. HSE06's, DD-r²SCAN's, HISS's and r²SCAN's rest on an extended curve.", "HSE06": 0.01, "DD-r²SCAN": 0.0, "HISS": 0.02, "r²SCAN": 0.0}, {"member": "Sr_Hf–Y_Hf", "note": "Its own record has further notes."}, {"member": "Y_Hf–Y_Hf", "note": "-1 is never the stable charge. Its own record has further notes. HSE06's and HISS's rest on an extended curve.", "HSE06": 0.0, "HISS": 0.01}, {"member": "Y_Hf–Y_Zr", "note": "-1 is never the stable charge. Its own record has further notes. Its 0 is a form that was reached from a neighbouring charge, 0.24 eV (4% of the gap) under the search's, and other members may have such a form uncounted. HSE06's and HISS's rest on an extended curve.", "HSE06": 0.0, "HISS": 0.0}, {"member": "La_Hf–Y_Hf", "note": "-1 is never the stable charge. Its own record has further notes. DD-r²SCAN's and r²SCAN's rest on an extended curve.", "HSE06": 0.0, "DD-r²SCAN": 0.02, "r²SCAN": 0.01}, {"member": "La_Zr–Y_Hf", "note": "-1 is never the stable charge. Its own record has further notes. HSE06's is 0.0 to 0.1, by where the extension begins. HISS's rests on an extended curve.", "HISS": 0.0}, {"member": "Ta_Hf–Y_Hf", "note": "Its own record has further notes. DD-r²SCAN's and r²SCAN's rest on an extended curve.", "HSE06": 0.0, "DD-r²SCAN": 0.04, "HISS": 0.01, "r²SCAN": 0.03}]}, {"quantity": "the classical barrier to capturing a hole, in eV, where the level is in the gap and the curves give one under 2.5", "methods_and_checks": ["DFT, in supercells of 120 to 224 sites, with the screened hybrid HSE06, r²SCAN with 1/ε∞ of exact exchange (DD-r²SCAN), the middle-range hybrid HISS and plain r²SCAN. Each has its own band edges and its own curves, along the line between the two charges' minima. A small v is a vacancy. These missed their lab check: half of 16 in HSE06 were 0.12 to 2.3 eV where the measured activation energy is under 0.09, so a high one doesn't show that the real capture is slow."], "members": [{"member": "Y_Hf", "note": "Its own record has further notes. HSE06's, DD-r²SCAN's, HISS's and r²SCAN's rest on an extended curve.", "HSE06": 0.06, "DD-r²SCAN": 0.0, "HISS": 0.01}, {"member": "Y_Hf–H_i", "note": "-1 is never the stable charge. Its own record has further notes. HSE06's is over 2.5."}, {"member": "N_O–Y_Hf", "note": "Its own record has further notes.", "HSE06": 0.01, "DD-r²SCAN": 0.0, "HISS": 0.0}, {"member": "Mg_Hf–Y_Hf", "note": "Its own record has further notes. HSE06's, DD-r²SCAN's, HISS's and r²SCAN's rest on an extended curve.", "HSE06": 0.04, "DD-r²SCAN": 0.01, "HISS": 0.03}, {"member": "Al_Hf–Y_Hf", "note": "-1 is never the stable charge. Its own record has further notes."}, {"member": "Al_Zr–Y_Hf", "note": "-1 is never the stable charge. Its own record has further notes."}, {"member": "Sc_Hf–Y_Hf", "note": "-1 is never the stable charge. Its own record has further notes. Its 0 is a form that was reached from a neighbouring charge, 0.48 eV (9% of the gap) under the search's, and other members may have such a form uncounted."}, {"member": "Ti_Hf–Y_Hf", "note": "Its own record has further notes. HSE06's, DD-r²SCAN's and r²SCAN's rest on an extended curve.", "HSE06": 0.05, "DD-r²SCAN": 0.0, "HISS": 0.01}, {"member": "Ga_Hf–Y_Hf", "note": "-1 is never the stable charge. Its own record has further notes. Its 0 is a form that was reached from a neighbouring charge, 0.64 eV (11% of the gap) under the search's, and other members may have such a form uncounted."}, {"member": "Sr_Hf–Y_Hf", "note": "Its own record has further notes. HSE06's, DD-r²SCAN's and r²SCAN's rest on an extended curve.", "HSE06": 0.02, "DD-r²SCAN": 0.0, "HISS": 0.0}, {"member": "Y_Hf–Y_Hf", "note": "-1 is never the stable charge. Its own record has further notes. r²SCAN's rests on an extended curve."}, {"member": "Y_Hf–Y_Zr", "note": "-1 is never the stable charge. Its own record has further notes. Its 0 is a form that was reached from a neighbouring charge, 0.24 eV (4% of the gap) under the search's, and other members may have such a form uncounted. r²SCAN's rests on an extended curve."}, {"member": "La_Hf–Y_Hf", "note": "-1 is never the stable charge. Its own record has further notes."}, {"member": "La_Zr–Y_Hf", "note": "-1 is never the stable charge. Its own record has further notes. r²SCAN's rests on an extended curve."}, {"member": "Ta_Hf–Y_Hf", "note": "Its own record has further notes. HSE06's is over 2.5."}]}]}